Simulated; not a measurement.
{"formula": "Ba2AgIrO6", "space_group": "Fm-3m", "property": "relaxed structure and formation energy", "method": {"name": "r²SCAN", "program": "our DFT code", "known_error": "On oxides and halides in our tests, it missed measured formation enthalpies by 0.07 eV per atom and volumes by 1% on average. Its competing phases and elements may have used any of our builds. Put on one zero, their energies agreed within 0.13 meV per atom in nine of ten, but about one magnetic run in fifty ended in another state."}, "notes": ["A learned potential took the relaxation's first steps, and DFT finished it. No distortion of lower symmetry was looked for, except any that an order of spins or orbitals brings, so the crystal may be unstable against one.", "The values with spin–orbit coupling rest on a further run, with no atom moved and the spins started along c. All the others leave it out. In our tests on six compounds, our DFT code and VASP differed by 0.01 eV per atom on average in the coupling's effect on the formation energy.", "The hull is built from a list of measured and predicted phases of these elements, in the same method. Most of those were relaxed by a learned potential and then loosely by DFT, which in a few left the potential's cell as it was.", "In our tests the cohesive energies of 22 transition metals missed by 0.4 eV per atom on average, and a compound carries its elements' errors in proportion.", "The formation energy is relative to fcc Ag, bcc Ba, fcc Ir and O₂ molecules.", "Our list of phases has no other structure of this formula, so none was compared.", "Without a U, r²SCAN can turn an insulating oxide or halide with moments into a metal.", "The magnetic orders were compared without spin–orbit coupling, which is strong on Ir, and can change which is lowest.", "r²SCAN can give a metal moments that are too large, or that the real one lacks, and can choose the wrong order."], "caution": "Some of these results are doubtful; see the notes after them.", "structure": {"cell": {"a": 8.321}, "sites": [["Ag", "4a", 0, 0, 0], ["Ba", "8c", 0.25, 0.25, 0.25], ["Ir", "4b", 0.5, 0.5, 0.5], ["O", "24e", 0.2685, 0, 0]], "relaxed_in": "r²SCAN", "before_relaxation": {"source": "a calculated one from the Alexandria database", "space_group": "Fm-3m", "cell": {"a": 8.478}, "sites": [["Ag", "4a", 0, 0, 0], ["Ba", "8c", 0.25, 0.25, 0.25], ["Ir", "4b", 0.5, 0.5, 0.5], ["O", "24e", 0.2711, 0, 0]]}}, "values": {"formation_energy_eV_per_atom": -1.655, "energy_above_hull_meV_per_atom": 40, "cohesive_energy_eV_per_atom": 4.77, "band_gap_eV": 0.0, "states_at_fermi_level_per_eV_per_atom": null, "unenhanced_sommerfeld_coefficient_mJ_per_K2_per_mol_of_atoms": null, "density_g_per_cm3": 7.73, "volume_Å3_per_atom": 14.4, "magnetic_order": "ferromagnetic", "kind_of_order_is_decided_in_this_method": false, "net_moment_μB_per_formula_unit": 3.55, "formation_energy_with_spin_orbit_eV_per_atom": -1.666, "band_gap_with_spin_orbit_eV": 0.0, "states_at_fermi_level_with_spin_orbit_per_eV_per_atom": null, "dimensions_of_bonding": 3, "is_polar": false, "nearest_neighbours_Å": {"Ir–O": 1.93, "Ag–O": 2.23, "Ba–O": 2.95}, "neighbours": {"Ag": "6 O at 2.23 Å [AgO₆ octahedron]", "Ba": "12 O at 2.95 Å [BaO₁₂ cuboctahedron]", "Ir": "6 O at 1.93 Å [IrO₆ octahedron]", "O": "1 Ir at 1.93 Å, 1 Ag at 2.23 Å (Ir–O–Ag 180°) and 4 Ba at 2.95 Å"}, "shortest_distances_of_other_pairs_Å": {"Ag–Ba": 3.6, "Ba–Ir": 3.6}, "lowest_mixture_of_other_formulas": [{"formula": "Ba3Ir2O9", "space_group": "R-3c", "share_of_atoms": 0.4, "formation_energy_eV_per_atom": -1.912, "structure_is_from": "Alexandria"}, {"formula": "Ba2IrO5", "space_group": "Pnma", "share_of_atoms": 0.343, "formation_energy_eV_per_atom": -2.066, "structure_is_from": "Alexandria"}, {"formula": "BaAg2O4", "space_group": "I4_1/a", "share_of_atoms": 0.2, "formation_energy_eV_per_atom": -1.074, "structure_is_by_analogy": true}, {"formula": "Ag3O", "space_group": "P-31m", "share_of_atoms": 0.057, "formation_energy_eV_per_atom": -0.128, "structure_is_from": "the Materials Project"}], "energy_above_that_mixture_meV_per_atom": 40}, "notes_on_the_results": {"notes": ["Through its 6 O, Ag shares faces with 8 Ba, and corners with 6 Ir. Through its 12 O, Ba shares faces with 4 Ag, 6 Ba and 4 Ir, and corners with 12 Ba. Through its 6 O, Ir shares faces with 8 Ba, and corners with 6 Ag.", "The magnetic order is undecided, since the lowest states are too close to rank with confidence.", "No value is given for the states at the Fermi level or the Sommerfeld coefficient, since the states vary too steeply with energy there for an average to describe them."]}, "run_times": {"relaxation_and_ground_state": ["The learned potential PET-MAD, first guess at the structure, which DFT may not use (10 atoms): 12 s on 4 vCPUs (AMD EPYC).", "Our DFT code, r²SCAN single point, 18 runs: from 6 s (10 atoms, 6×6×6 k-mesh, light settings) to 37 s (20 atoms, 108 k-points, spin-polarised, light settings) on 4 vCPUs (AMD EPYC), summing to 4.1 min.", "Our DFT code, r²SCAN single point, 5 runs (spin-polarised): from 16 s (20 atoms, 108 k-points, light settings) to 55 s (40 atoms, 216 k-points) on 16 vCPUs (AMD EPYC), summing to 2.4 min.", "Our DFT code, r²SCAN relaxation (10 atoms, 7×7×7 k-mesh, spin-polarised, 5 steps): 10 s on 16 vCPUs (AMD EPYC).", "Our DFT code, r²SCAN single point with band energies (10 atoms, 864 k-points, bands at 68 k-points, spin-polarised): 17 s on 16 vCPUs (AMD EPYC).", "Our DFT code, r²SCAN single point with band energies, 2 runs (10 atoms, 864 k-points, spin-polarised): 19 s (bands at 12 k-points) and 20 s (bands at 11 k-points) on 4 vCPUs (AMD EPYC).", "Our DFT code, r²SCAN single point with density of states (10 atoms, 5×5×5 k-mesh, 10×10×10 k-mesh for the density of states, spin-polarised): 17 s on 4 vCPUs (AMD EPYC).", "Our DFT code, r²SCAN+SOC single point with density of states (10 atoms, 5×5×5 k-mesh, 10×10×10 k-mesh for the density of states): 26 s on 16 vCPUs (AMD EPYC).", "Together these used 74 vCPU-minutes."]}}